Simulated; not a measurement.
{"material": "amorphous SiO₂/largely crystalline HfO₂ with an oxide layer of 75% Dy and 25% Tl", "family": "dipole layers between amorphous silica and largely crystalline hafnia", "design": {"dopant": "Tl", "codopant": "Dy", "share": 75}, "added_cations_1e14_per_cm2": {"Dy": 5.44, "Tl": 1.81}, "method": "Learned potentials made this structure. NEP89 quenched the two films, and PET-MAD relaxed them, and then, with every mass set to 25 u, melted the middle of the stack at 5000 K, held it at 3200 K for 4.5 ps, cooled it to 1400 K in 9 ps and then to 100 K, and relaxed it. r²SCAN in our DFT code at 500 eV (PAW, Γ point, dipole correction) then relaxed it for up to 12 steps, towards 0.12 eV/Å. Atoms tagged 0 stayed where the potentials put them, and those tagged 2 moved as one body. The undoped stacks' and crystalline oxides' values were calculated beforehand in our DFT code, with the same PAW files. A threshold shift is the vacuum step of a blank, which is the same stack with a layer of HfO₂, less this stack's. The learned potential is poor for open 4f shells, so it melted Y in place of Dy, and only the DFT relaxation tells the two apart. There Dy is trivalent, with its 4f electrons held in the core, so their levels are left out of the gap.", "check_against_measurements": "This method missed its check: for six elements, differences between mean shifts were 0.32 V off, where 0.25 was allowed and predicting no change gives 0.44. That supports a large change's direction, and not its size. The other quantities are unchecked. Measured with Dy alone, in other stacks: about −0.25 V from a 1 nm cap, of which an unknown share reached the interface (Van Elshocht et al., Journal of Vacuum Science and Technology B 27, 209, 2009). No measured shift was compared for Tl.", "limits": "There is no silicon channel, gate metal or fixed charge, and the layer was put at the interface by hand. The potentials have no explicit long-range electrostatics. PET-MAD's energies favour large dipoles more than r²SCAN's do, so it probably exaggerates differences between layers. The slab's free faces can set its gap. The melt's height is fixed by an assumed volume for each oxide, which the added thickness mostly repeats.", "note": "This is one small glass. Its step scatters from glass to glass by 0.6 to 1.2 V, depending on the layer, so only the mean of many is a prediction. A state's shares are as our DFT code divides it among the atoms, and another division would give other shares.", "caution": "Some of these results are doubtful; see the notes after them.", "zero_of_the_shifts": "The blank only adds HfO₂ to HfO₂, which should shift nothing, yet its vacuum step lies 0.26 ± 0.05 V from that of the stack with no layer, for an unknown cause. So the zero of these shifts is unsure by about that much, and those from the blank were mostly more negative than the measured ones.", "threshold_shift_of_all_cells_V": {"mean": -0.504, "standard_error": 0.078, "cells": 124, "mean_from_the_stack_with_no_layer": -0.222}, "r2SCAN": {"vacuum_step_hafnia_less_silica_eV": -0.377, "slab_gap_eV": 3.931, "highest_filled_state_shares": {"Si": 0.0, "O": 0.75, "Hf": 0.05, "Dy": 0.0, "Tl": 0.2}, "lowest_empty_state_shares": {"Si": 0.0, "O": 0.47, "Hf": 0.52, "Dy": 0.0, "Tl": 0.0}, "threshold_shift_V": -1.096, "largest_force_left_eV_per_angstrom": 0.116, "dopants": {"Dy": {"effective_coordination_number": 4.78, "oxygen_bond_angstrom": 2.236, "share_of_its_oxygens_on_Si": 0.4, "share_of_its_oxygens_on_Hf": 0.64}, "Tl": {"effective_coordination_number": 4.9, "oxygen_bond_angstrom": 2.693, "share_of_its_oxygens_on_Si": 0.75, "share_of_its_oxygens_on_Hf": 0.33}}, "Si_O_Si_bridges": 43, "oxygens_on_one_Si": 10, "O_O_bonds": 0}, "structure_from_the_learned_potentials": {"cell_angstrom": [10.5, 10.5, 29.0], "elements": "Si Si O O O O O Si O O Si O O O Si O O O Si O O Si Si O O O O Si O O O O Si O Si O Si O Si O O O O O Si O Si Si Si O O Si Si O O O O O O Si O O O O O Si O Si Si O Si O O O O Hf O Hf Hf Hf O O O O O O Hf Hf Hf O O O Hf Hf Hf O O O O O Hf O O O O Hf Hf O O Hf O Hf O O O Hf Hf O O O Hf Hf O O Hf O Hf Hf O Hf O Hf O O O O O O O O O O O O O Dy Tl Dy O Dy O Tl O O Dy Dy O O Dy O O O", "tags": "000111010100000011001001000110110001111011011111100000000101101100010110222122122112112112122112112122221111222212121212121111222122111111112222111111111111111111", "positions_angstrom": [[7.484, 8.54, 6.11], [7.099, 0.85, 6.099], [1.597, 6.34, 5.768], [8.227, 1.68, 13.019], [7.353, 6.343, 12.044], [8.392, 9.937, 11.598], [4.735, 9.194, 8.777], [8.185, 6.522, 13.542], [6.748, 2.186, 5.232], [8.155, 1.753, 10.403], [2.865, 2.581, 6.235], [6.34, 3.605, 7.343], [8.898, 7.745, 6.157], [1.711, 3.65, 5.798], [1.023, 4.974, 6.409], [5.766, 0.5, 6.998], [3.462, 2.8, 12.67], [7.683, 3.892, 11.754], [5.43, 6.338, 5.874], [4.28, 2.982, 5.595], [5.257, 4.747, 12.088], [6.027, 9.98, 8.249], [9.657, 0.68, 7.929], [10.109, 2.921, 11.478], [5.428, 6.012, 7.489], [2.886, 7.628, 7.725], [1.308, 4.886, 8.011], [3.876, 3.979, 11.71], [2.158, 6.602, 9.89], [9.919, 5.189, 6.218], [6.616, 10.499, 9.635], [8.959, 5.12, 13.927], [6.574, 5.019, 8.126], [10.076, 2.051, 8.723], [5.82, 3.424, 5.802], [1.651, 3.065, 9.969], [8.297, 0.036, 13.139], [9.752, 10.255, 13.816], [2.758, 6.769, 11.44], [6.456, 7.503, 5.444], [3.234, 1.028, 10.222], [10.367, 5.513, 10.371], [7.07, 8.876, 7.658], [1.462, 7.212, 12.366], [6.649, 5.043, 11.368], [6.53, 5.077, 9.741], [8.518, 2.576, 11.731], [2.162, 10.466, 10.905], [8.1, 0.164, 10.191], [3.097, 2.569, 7.834], [2.08, 8.963, 5.638], [1.762, 10.338, 6.469], [2.645, 7.499, 6.12], [8.332, 1.097, 7.118], [2.472, 10.2, 7.913], [7.482, 9.965, 5.298], [10.321, 6.966, 8.168], [2.446, 9.067, 10.104], [4.007, 6.961, 5.431], [0.829, 5.97, 9.166], [1.157, 8.754, 15.226], [2.395, 1.121, 5.714], [9.186, 10.14, 9.088], [4.138, 3.492, 10.149], [0.201, 0.15, 6.798], [9.241, 6.435, 7.047], [7.943, 5.784, 7.738], [0.336, 2.191, 10.163], [3.154, 8.936, 8.646], [0.71, 0.672, 10.589], [3.082, 2.483, 9.462], [5.884, 4.93, 5.146], [5.534, 4.185, 21.838], [5.536, 7.686, 21.831], [8.061, 0.692, 22.032], [0.161, 8.2, 17.209], [8.058, 7.69, 22.029], [4.277, 0.685, 23.415], [5.843, 0.721, 19.68], [9.527, 4.188, 23.427], [2.807, 7.682, 22.022], [4.171, 6.406, 19.892], [7.002, 10.024, 13.874], [0.286, 0.698, 21.834], [9.517, 7.432, 13.128], [7.032, 7.056, 14.485], [4.278, 4.183, 23.42], [10.29, 0.428, 15.89], [0.647, 8.8, 13.377], [5.567, 2.437, 23.795], [9.585, 7.75, 18.844], [0.283, 4.185, 21.844], [9.527, 7.688, 23.416], [0.963, 4.01, 19.205], [4.275, 4.501, 20.065], [3.128, 2.431, 23.85], [2.99, 1.312, 17.522], [1.776, 9.417, 20.209], [0.319, 9.44, 23.778], [5.952, 1.298, 17.764], [1.695, 9.436, 22.311], [0.285, 7.684, 21.833], [2.811, 0.688, 22.024], [3.128, 9.433, 23.836], [9.564, 4.707, 19.49], [2.478, 0.732, 19.366], [7.594, 4.129, 19.202], [4.824, 9.617, 15.427], [8.377, 5.943, 23.848], [9.53, 0.689, 23.418], [5.538, 0.695, 21.836], [1.691, 2.435, 22.324], [1.242, 6.01, 20.15], [5.567, 9.436, 23.782], [4.139, 1.984, 19.737], [6.943, 5.938, 22.32], [4.373, 2.782, 17.485], [8.059, 4.189, 22.041], [3.411, 4.213, 16.258], [3.129, 5.938, 23.846], [3.063, 8.02, 19.496], [6.946, 9.44, 22.319], [1.443, 2.3, 20.148], [7.498, 5.952, 20.196], [9.641, 6.56, 20.288], [7.044, 2.378, 20.171], [4.276, 7.683, 23.41], [1.691, 5.933, 22.323], [8.38, 9.439, 23.847], [2.262, 5.795, 15.873], [0.318, 5.94, 23.794], [6.943, 2.439, 22.326], [4.098, 9.744, 19.158], [0.932, 10.199, 17.58], [6.857, 9.61, 20.18], [0.354, 6.31, 16.483], [5.568, 4.152, 18.652], [1.373, 4.611, 14.459], [3.465, 6.988, 14.958], [0.572, 3.533, 17.398], [8.379, 2.438, 23.854], [5.567, 5.937, 23.787], [0.319, 2.435, 23.797], [2.808, 4.184, 22.038], [2.712, 5.135, 11.834], [0.304, 5.29, 12.574], [8.55, 7.514, 10.105], [2.856, 9.885, 16.272], [9.228, 9.287, 16.398], [9.531, 4.107, 16.016], [2.923, 4.125, 18.735], [6.78, 7.87, 18.426], [2.001, 10.003, 12.442], [2.348, 7.818, 17.671], [5.114, 7.957, 13.951], [6.322, 0.689, 15.667], [1.601, 0.965, 15.128], [7.932, 4.275, 17.341], [2.773, 2.736, 14.673], [4.756, 2.132, 15.567], [4.1, 7.475, 11.9], [9.016, 1.876, 15.848]]}, "structure_after_r2SCAN": {"cell_angstrom": [10.5, 10.5, 29.0], "elements": "Si Si O O O O O Si O O Si O O O Si O O O Si O O Si Si O O O O Si O O O O Si O Si O Si O Si O O O O O Si O Si Si Si O O Si Si O O O O O O Si O O O O O Si O Si Si O Si O O O O Hf O Hf Hf Hf O O O O O O Hf Hf Hf O O O Hf Hf Hf O O O O O Hf O O O O Hf Hf O O Hf O Hf O O O Hf Hf O O O Hf Hf O O Hf O Hf Hf O Hf O Hf O O O O O O O O O O O O O Dy Tl Dy O Dy O Tl O O Dy Dy O O Dy O O O", "tags": "000111010100000011001001000110110001111011011111100000000101101100010110222122122112112112122112112122221111222212121212121111222122111111112222111111111111111111", "positions_angstrom": [[7.484, 8.54, 6.11], [7.099, 0.85, 6.099], [1.597, 6.34, 5.768], [8.271, 1.582, 12.997], [7.294, 6.229, 12.032], [8.403, 9.864, 11.564], [4.735, 9.194, 8.777], [8.118, 6.374, 13.533], [6.748, 2.186, 5.232], [8.21, 1.69, 10.38], [2.865, 2.581, 6.235], [6.34, 3.605, 7.343], [8.898, 7.745, 6.157], [1.711, 3.65, 5.798], [1.023, 4.974, 6.409], [5.766, 0.5, 6.998], [3.413, 2.67, 12.624], [7.544, 3.74, 11.737], [5.43, 6.338, 5.874], [4.28, 2.982, 5.595], [5.178, 4.696, 12.103], [6.027, 9.98, 8.249], [9.657, 0.68, 7.929], [10.072, 2.932, 11.475], [5.428, 6.012, 7.489], [2.886, 7.628, 7.725], [1.308, 4.886, 8.011], [3.81, 3.894, 11.719], [2.122, 6.549, 9.882], [9.919, 5.189, 6.218], [6.626, 10.497, 9.627], [8.85, 4.942, 13.855], [6.574, 5.019, 8.126], [10.076, 2.051, 8.723], [5.82, 3.424, 5.802], [1.629, 3.046, 9.965], [8.241, -0.061, 13.113], [9.644, 10.055, 13.825], [2.674, 6.655, 11.438], [6.456, 7.503, 5.444], [3.188, 0.989, 10.209], [10.311, 5.462, 10.341], [7.07, 8.876, 7.658], [1.375, 7.11, 12.336], [6.574, 4.944, 11.36], [6.497, 5.032, 9.735], [8.496, 2.507, 11.725], [2.121, 10.426, 10.907], [8.121, 0.108, 10.17], [3.097, 2.569, 7.834], [2.08, 8.963, 5.638], [1.762, 10.338, 6.469], [2.645, 7.499, 6.12], [8.332, 1.097, 7.118], [2.472, 10.2, 7.913], [7.482, 9.965, 5.298], [10.321, 6.966, 8.168], [2.412, 9.041, 10.084], [4.007, 6.961, 5.431], [0.789, 5.941, 9.163], [1.065, 8.358, 15.191], [2.395, 1.121, 5.714], [9.203, 10.105, 9.058], [4.114, 3.448, 10.153], [0.201, 0.15, 6.798], [9.241, 6.435, 7.047], [7.943, 5.784, 7.738], [0.311, 2.183, 10.174], [3.154, 8.936, 8.646], [0.675, 0.667, 10.617], [3.054, 2.45, 9.46], [5.884, 4.93, 5.146], [5.13, 3.729, 21.683], [5.132, 7.23, 21.676], [7.657, 0.236, 21.877], [-0.08, 7.772, 17.096], [7.654, 7.234, 21.874], [3.873, 0.229, 23.26], [5.439, 0.279, 19.545], [9.123, 3.732, 23.272], [2.403, 7.226, 21.867], [3.785, 5.924, 19.808], [6.904, 9.936, 13.751], [-0.118, 0.242, 21.679], [9.452, 7.274, 13.111], [6.951, 6.843, 14.492], [3.874, 3.728, 23.266], [10.096, 0.149, 15.929], [0.59, 8.681, 13.372], [5.163, 1.982, 23.64], [9.25, 7.3, 18.66], [-0.121, 3.73, 21.689], [9.123, 7.233, 23.261], [0.583, 3.576, 19.065], [3.877, 4.009, 19.943], [2.724, 1.975, 23.695], [2.654, 0.938, 17.404], [1.416, 8.934, 20.072], [-0.085, 8.984, 23.623], [5.629, 0.882, 17.652], [1.291, 8.98, 22.156], [-0.119, 7.228, 21.678], [2.407, 0.233, 21.87], [2.724, 8.978, 23.681], [9.182, 4.286, 19.303], [2.037, 0.264, 19.204], [7.219, 3.676, 19.045], [4.64, 9.182, 15.338], [7.973, 5.488, 23.694], [9.126, 0.234, 23.264], [5.134, 0.24, 21.681], [1.287, 1.98, 22.169], [0.845, 5.57, 19.999], [5.163, 8.981, 23.628], [3.767, 1.584, 19.596], [6.539, 5.482, 22.165], [4.054, 2.348, 17.368], [7.655, 3.733, 21.886], [3.142, 3.761, 16.144], [2.725, 5.482, 23.692], [2.73, 7.556, 19.404], [6.542, 8.984, 22.164], [1.044, 1.853, 19.983], [7.119, 5.511, 20.03], [9.249, 6.134, 20.125], [6.664, 1.926, 20.026], [3.872, 7.227, 23.255], [1.287, 5.477, 22.168], [7.976, 8.983, 23.692], [2.031, 5.38, 15.842], [-0.086, 5.484, 23.64], [6.539, 1.984, 22.171], [3.699, 9.317, 18.928], [0.731, 9.82, 17.61], [6.44, 9.148, 20.02], [0.058, 5.902, 16.338], [5.202, 3.738, 18.539], [1.201, 4.265, 14.353], [3.309, 6.485, 14.918], [0.231, 3.089, 17.246], [7.975, 1.982, 23.699], [5.163, 5.481, 23.632], [-0.085, 1.979, 23.642], [2.404, 3.729, 21.883], [2.624, 5.025, 11.825], [0.223, 5.178, 12.577], [8.534, 7.434, 10.174], [2.7, 9.506, 16.267], [9.088, 8.961, 16.284], [9.201, 3.764, 15.904], [2.526, 3.731, 18.588], [6.344, 7.387, 18.333], [1.944, 9.924, 12.428], [2.052, 7.319, 17.567], [4.931, 7.505, 13.961], [6.063, 0.301, 15.578], [1.395, 0.523, 15.061], [7.543, 3.82, 17.179], [2.527, 2.342, 14.537], [4.438, 1.66, 15.447], [4.022, 7.343, 11.89], [8.763, 1.53, 15.774]]}, "notes_on_the_results": {"known_limit": "Where our DFT code holds a lanthanide's 4f shell in the core, it uses pslibrary's PAW files with an added f projector. That projector was set by agreement with VASP, so a repeat in VASP isn't wholly independent. "}, "run_times": ["melt and quench of 2 cells with the learned potential PET-MAD, 64 runs (162 atoms): 2,609 to 7,715 s each on 4 vCPUs (AMD EPYC, Intel Xeon).", "r²SCAN relaxation in our DFT code, 124 runs (162 atoms): 99 to 851 s each on 16 vCPUs (AMD EPYC, Intel Xeon).", "HSE06 single point in our DFT code, 4 runs (162 atoms): 441 to 795 s each on 16 vCPUs (AMD EPYC, Intel Xeon)."]}